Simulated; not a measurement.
{"formula": "Fe2Ir3", "space_group": "R-3m", "property": "magnetocrystalline anisotropy and orbital moments", "method": {"name": "r²SCAN with spin–orbit coupling, in the projected form, by second variation, summed by tetrahedra", "program": "dft", "known_error": "On 20 ferromagnetic metals in our tests, given their measured structures and orders, it had the measured easy direction for 16 and the anisotropy constant within a factor of two for 10, but another order can reverse its sign. r²SCAN has no unique form for spins that can tilt. On 60 random magnets with small cells, in the DFT code but with smearing, older PAW data and coarser k-meshes, the spin–orbit part in its multicollinear form, which we trust less, differed from the projected form's by a median of 21%, and had the other sign for 6. In the projected form, second variation came within 10% of self-consistent runs for 56 of the 58 of those that had both."}, "notes": ["With so heavy an element, second variation can be a third off a self-consistent result.", "The anisotropy is for 0 K, and includes the dipolar energy. We haven't tested the orbital moments against measurements.", "An element's sites are numbered as they come in the structure.", "The remaining notes are on the crystal's structure and ground state.", "r²SCAN puts the magnetic metals Cr, Fe and Co too low in energy beside many of their compounds, so one that has been made can seem unstable, most of all where that element is among its competing phases.", "r²SCAN can give a metal moments that are too large, or that the real one lacks, and can choose the wrong order."], "values": {"anisotropy_constant_MJ_per_m3": 12.7, "anisotropy_energy_meV_per_magnetic_atom": 2.7, "easy_axis": "c", "direction_is_clear_of_the_k_point_error": true, "orbital_moments_μB": {"spins along c": {"Fe": 0.094, "Ir2": 0.011}, "spins along a": {"Fe": 0.085, "Ir2": 0.011}}}, "structure": {"cell": {"a": 2.697, "c": 32.188}, "sites": [["Fe", "6c", 0, 0, 0.3991], ["Ir", "3a", 0, 0, 0], ["Ir", "6c", 0, 0, 0.2025]], "relaxed_in": "r²SCAN", "starting_structure": "a calculated one from the Alexandria database"}, "ground_state": {"method": "r²SCAN", "program": "dft", "energy_above_hull_meV_per_atom": 88, "magnetic_order": "antiferromagnetic"}, "notes_on_the_results": {"notes": ["In the calculated order, spins are parallel out to 2.70 Å, and opposed in all of the Fe–Fe pairs at 4.51 Å and in none at 4.67 Å. The real crystal's pattern can be another.", "Spin–orbit coupling is added to the collinear state by second variation. In r²SCAN the spin moments within atomic spheres are Fe ±3.08, Ir2 ±0.23 μB.", "The easy axis is c. Spins at right angles to it, along a, cost 2.68 meV per magnetic atom more, so K = 12.69 MJ/m³, to within about 0.31 from the k-points and how they are summed.", "In meV per magnetic atom, the energy along a less that along c is made of +2.93 from spin–orbit coupling in second variation with smearing, −0.04 from removing the smearing and −0.21 from the dipolar fields between the atoms (without a sample's shape). Half the change in each element's spin–orbit energy is Fe −0.35, Ir +2.86. That splits what two elements cause together equally between them, and would add up to the first part if second order were exact.", "Orbital moments are means over a site's atoms, projected on orthogonalised (Löwdin) atomic orbitals, in second variation, and positive where parallel to the atom's spin.", "The dipolar part is summed over the spin density of the run without spin–orbit coupling. It leaves out each atom's field on itself, taking an atom to be all the points that lie nearest to it.", "In its projected form, r²SCAN sees the spin density only along the direction that is being tested, so a tilt of the spins away from that direction has no exchange field.", "The finest k-mesh has 5,400 points. The directions' energies are summed on it by tetrahedra, which have no smearing but converge more slowly with the k-mesh. The density, the spin and orbital moments and the elements' shares have a Gaussian smearing of 0.1 eV. The PAW data and the cutoff, of 627 eV, are the defaults of the DFT code."]}, "run_times": {"this_property": ["r²SCAN single point (5 atoms, 675 k-points, spin-polarised): 43 s on 4 vCPUs (Intel Xeon).", "NumPy and SciPy, dipolar sum over the spin density: 5 s on 4 vCPUs (Intel Xeon).", "r²SCAN single point with force-theorem magnetic anisotropy, continued from the converged state (5 atoms, 675 k-points, 5,400-point k-mesh for the non-self-consistent bands, spin-polarised): 7.1 min on 4 vCPUs (Intel Xeon).", "Together these used 32 vCPU-minutes."]}}